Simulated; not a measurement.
{"formula": "Rb3LaBi2S6", "space_group": "C2/m", "property": "orbital make-up of the electronic states", "method": {"name": "r²SCAN+rVV10, with Löwdin's projections of the states", "program": "our DFT code", "known_error": "In our tests on 61 crystals, our DFT code and VASP agreed within 0.05 eV on a centre and 1 point on a share nine times in ten, but another choice of orbitals often changes a share by 10 to 60% of itself, and typically moves a centre by 0.1 eV, or by 0.3 for an early metal's d and 0.7 for a metal's p."}, "notes": ["Our DFT code projects the states on free atoms' orbitals, made orthogonal by Löwdin's method, and our own script averages over energy, so counts and shares are approximate.", "A shell's centre is the mean energy of the middle 80% of its filled states, over all its element's atoms, and its marks are the means around their 10% and 90% points. Its count includes its share of the bonds, so a formally empty shell has one too.", "Energies are from the valence-band top, and states are counted down to −12 eV, or −17 for Rb 4p, La 5d, Bi 6s, Bi 6p and S 3p. A shell may have gaps between its marks, so its centre is a mean and needn't be a level. Weight in a distant band can pull a mark far out, and the centre too.", "The shares of the highest filled and the lowest empty state are means over any states that are degenerate with them. Those within 0.3 eV can differ, since a flatter band nearby can outweigh that state.", "The rest of the states lies in shells that aren't named, such as most elements' outer s, or in no orbital, as between the atoms. Most metals' empty p shells aren't projected on, so their neighbours' counts and shares take in part of that weight.", "The d shell of La is wide enough to take in part of the neighbours' states, so its weight in the filled states can be too high.", "The f shell of La is empty in the free atom, so its count is mixed in from other states, and its weight in the filled states depends much on the projection.", "r²SCAN puts the empty f levels of La too low, so their share of the lowest empty states can be too high.", "These states are calculated without spin–orbit coupling, which would split Bi 6p and Rb 4p.", "The remaining notes are on the crystal's structure and ground state.", "Without spin–orbit coupling, the gap in r²SCAN+rVV10 of a compound of Pb, Bi or Po can be far wider than the real one, as it is in PbTe and Bi₂Te₃.", "With spin–orbit coupling a gap in r²SCAN+rVV10 is usually too narrow, so it needn't be nearer the real one than the gap without."], "structure": {"cell": {"a": 7.254, "b": 12.572, "c": 8.007, "beta": 107.61}, "sites": [["Rb", "2a", 0, 0, 0], ["Rb", "4g", 0, 0.333, 0], ["La", "2d", 0, 0.5, 0.5], ["Bi", "4h", 0, 0.1666, 0.5], ["S", "4i", 0.2289, 0, 0.7024], ["S", "8j", 0.2366, 0.3307, 0.7023]], "relaxed_in": "r²SCAN+rVV10", "starting_structure": "a calculated one from the Alexandria database"}, "values": {"filled_shells": {"Rb 4p": {"electrons_per_atom": 6.0, "centre_eV": -10.27, "lower_mark_eV": -10.7, "upper_mark_eV": -10.1}, "La 5d": {"electrons_per_atom": 1.7, "centre_eV": null, "lower_mark_eV": null, "upper_mark_eV": -0.6}, "La 4f": {"electrons_per_atom": 0.2, "centre_eV": -0.94, "lower_mark_eV": -4.4, "upper_mark_eV": -0.3}, "Bi 6s": {"electrons_per_atom": 2.0, "centre_eV": -9.43, "lower_mark_eV": -12.6, "upper_mark_eV": -2.4}, "Bi 6p": {"electrons_per_atom": 2.1, "centre_eV": null, "lower_mark_eV": null, "upper_mark_eV": -2.1}, "S 3p": {"electrons_per_atom": 4.9, "centre_eV": -1.48, "lower_mark_eV": -3.4, "upper_mark_eV": -0.5}}, "shares_within_0.3_eV_of_the_valence_band_top_percent": {"S 3p": 80, "Bi 6s": 12, "La 5d": 3, "La 4f": 1, "the rest": 3}, "shares_within_0.3_eV_of_the_conduction_band_bottom_percent": {"Bi 6p": 56, "S 3p": 20, "La 4f": 3, "La 5d": 1, "the rest": 20}, "shares_of_the_highest_filled_state_percent": {"S 3p": 83, "Bi 6s": 13, "La 4f": 1, "the rest": 3}, "shares_of_the_lowest_empty_state_percent": {"Bi 6p": 53, "S 3p": 20, "La 4f": 2, "the rest": 25}}, "ground_state": {"method": "r²SCAN+rVV10", "program": "our DFT code", "energy_above_hull_meV_per_atom": 0, "magnetic_order": "none"}, "notes_on_the_results": {"notes": ["Part of La 5d lies far down, among the s bands, which pull its lower mark down to −11.6 eV, and can pull its centre too, which comes out at −3.06 eV, so neither is given as a value.", "Part of Bi 6p lies far down, among the s bands, which pull its lower mark down to −11.2 eV, and can pull its centre too, which comes out at −3.68 eV, so neither is given as a value.", "The highest energy at which Rb 4p holds most of the states is −9.89 eV, with no empty range between that and the next filled states."]}, "run_times": {"this_property": ["Our DFT code, r²SCAN+rVV10 single point with density of states (12 atoms, 4×4×4 k-mesh, 648-point k-mesh for the density of states): 34 s on 16 vCPUs (Intel Xeon)."]}}